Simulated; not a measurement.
{"formula": "Cs2HgCl4", "space_group": "Pnma", "property": "relaxed structure and ground state", "method": {"name": "BEEF-vdW", "program": "VASP 6.6.1", "in_general": "The crystal is relaxed with density functional theory in VASP, a plane-wave PAW code, using BEEF-vdW, a nonlocal van der Waals functional that was trained on molecules, solids and surfaces, with spin. DFT starts from a learned potential's guess (PET-MAD or PET-OMat) where that lies near the starting structure, and from the starting structure too where the guess goes far. A few collinear magnetic orders are tried wherever a moment survives, and the relaxation keeps the starting symmetry unless such an order lowers it. All this is at 0 K, for perfectly ordered crystals, without zero-point energy, spin–orbit coupling or a Hubbard U. VASP gives the energies, forces and stresses, and our own optimiser moves the atoms and the cell, with the stress corrected for the finite cutoff."}, "values": {"volume_Å3_per_atom": 39.88, "density_g_per_cm3": 3.62, "formation_energy_eV_per_atom": -1.566, "band_gap_eV": 2.98, "least_direct_gap_eV": 2.98, "magnetic_order": "none"}, "structure": {"cell": {"a": 10.228, "b": 7.863, "c": 13.884}, "sites": [["Cs", "4c", 0.0182, 0.25, 0.1763], ["Cs", "4c", 0.3795, 0.25, 0.9172], ["Hg", "4c", 0.2851, 0.25, 0.5781], ["Cl", "4c", 0.0307, 0.25, 0.9098], ["Cl", "4c", 0.1841, 0.25, 0.4068], ["Cl", "8d", 0.1744, 0.5103, 0.6524]], "relaxed_in": "BEEF-vdW", "starting_structure": "a calculated one from the Materials Project", "before_relaxation": {"space_group": "Pnma", "cell": {"a": 9.948, "b": 7.573, "c": 13.672}, "sites": [["Cs", "4c", 0.0157, 0.25, 0.1773], ["Cs", "4c", 0.3851, 0.25, 0.9252], ["Hg", "4c", 0.2881, 0.25, 0.5756], ["Cl", "4c", 0.0354, 0.25, 0.9144], ["Cl", "4c", 0.1788, 0.25, 0.4069], ["Cl", "8d", 0.1754, 0.5139, 0.6519]]}}, "notes_on_the_results": {"notes": ["Relaxed Cs₂HgCl₄: space group Pnma, 28 atoms in the primitive cell, 39.88 Å³ per atom, 3.62 g/cm³", "Neighbours: Cs1 has 9 Cl at 3.61 to 4.14 Å. Cs2 has 8 Cl at 3.57 to 3.99 Å [3 more Cl at 4.70 to 4.80 Å]. Hg has 4 Cl (1 at 2.52, 2 at 2.56 and 1 at 2.59 Å) [HgCl₄ tetrahedron, angles 101 to 117°]. Cl1 has 1 Hg at 2.52 Å and 4 Cs (1 at 3.57, 1 at 3.70 and 2 at 4.14 Å). Cl2 has 1 Hg at 2.59 Å and 5 Cs at 3.61 to 3.99 Å. Cl3 has 1 Hg at 2.56 Å and 4 Cs at 3.62 to 3.81 Å.", "Formation energy: −1.566 eV per atom, from bcc Cs (space group Im-3m), fcc Hg (space group Fm-3m, not its usual form; BEEF-vdW hardly binds mercury, so this is a much expanded insulator, and not the metal) and Cl₂ molecules.", "Magnetism: no moments survive from a start with parallel spins.", "Band gap (BEEF-vdW): 2.98 eV, direct, at Γ."]}, "run_times": {"this_calculation": ["The learned potential PET-MAD, first guess at the structure, which DFT may not use (28 atoms): 12 s on 4 vCPUs (AMD EPYC).", "VASP, BEEF-vdW single point (28 atoms, 8 k-points, spin-polarised, light settings): 4.1 min on 32 vCPUs (AMD EPYC).", "The learned potential PET-OMat, finite-difference Hessian to precondition DFT's relaxation, 2 runs (28 atoms): 12 s each on 4 vCPUs (AMD EPYC).", "VASP, BEEF-vdW relaxation, 2 runs (28 atoms): 16 min (8 k-points, 5 steps) and 20 min (24 k-points, 3 steps) on 32 vCPUs (AMD EPYC).", "VASP, BEEF-vdW single point with band energies (28 atoms, 12 k-points, bands at 32 k-points): 14 min on 32 vCPUs (AMD EPYC).", "Together these used 29 vCPU-hours."]}}